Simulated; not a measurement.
{"series": "A film of a wurtzite-type crystal (0001), 6 cation planes thick, at the polar bulk's lattice, between Ti-ended TiN(111) electrodes", "what_changes": "the film", "about": "These values are gathered from the members' own records, and the series may have further members that aren't given here. A pair of members is compared in the methods that have both. The methods disagree on it if two put it in opposite orders, each by more than any stated margin, and it's otherwise too close to tell if one is within that margin. Signs are counted likewise. A percentage is null where the mean size is within the margin. Agreement between methods doesn't show that they're right.", "quantities": [{"quantity": "the electron barrier at the top electrode, with the polarisation pointing towards it, with HSE06's band edges, in eV", "methods_and_checks": ["Each is a shorted, periodic stack at 0 K, relaxed in r²SCAN+rVV10 in VASP from one domain, with interfaces that the learned potential PET-MAD proposed. The other methods are single points on that structure. The electrodes are strained onto the film, by amounts and in cells that can differ between members. An alloy is one ordered arrangement. A stack with an electrode of pure Fe, Co or Ni has collinear spin, and any other has no spin, even if it's magnetic. A barrier is the distance from the Fermi level to the film's band edge, extrapolated to its outermost cations along the straight line of the electrostatic potential at its middle's atoms, whose slope is the field. In a polar (001) fluorite that line is fitted with a tail from each face, which falls to 31% a plane, so its field is the one that the middle would have without the faces' distortions. The values with HSE06's edges are r²SCAN+rVV10's, moved by HSE06's shift of the edge in the film's bulk, so for one bulk their changes are r²SCAN+rVV10's own. These ideal interfaces miss our marks against measured ones, which are rough, oxidised and full of defects. Our 52 barriers with HSE06's edges are a mean of 0.6 eV (28%) off, counting three that we couldn't calculate as wholly wrong, and their changes between electrodes 0.47 eV (94%), with 71% of signs right. In GaN the Fermi level always came out too near the valence band, by up to 1.2 eV. In our own tests, HSE06 in the whole stack differed from its edges alone by a mean of 0.15 eV, and by up to 0.7 (25%). An electrode twice as thick moved two stacks' barriers by up to 0.07 eV (3%), and Quantum ESPRESSO matched VASP's PBEsol barriers to a mean of 0.01 eV (under 1%). Faces of nearly the same energy can have very different barriers, and the search can miss a lower one. Between HfO₂, Hf₀.₅Zr₀.₅O₂ and ZrO₂ on one electrode, beyond the usual shift between those films, 30% of the barriers differed by over 0.25 eV (14% of their mean), and the worst by 2.5 eV, which can reverse the change on switching. So such a difference may come from the face that was found, and not from the film or electrode."], "members": [{"member": "AlN", "note": "Its cell has 8 Å², with an electrode strained by up to 4%. The film is reconstructed at the face that the polarisation points towards, which can move a barrier by several tenths of an eV. It has doubts on spin.", "HSE06's edges on r²SCAN+rVV10's line-up": 2.54}, {"member": "Al₀.₆₇Sc₀.₃₃N", "note": "Its cell has 28 Å², with an electrode strained by up to 6%. It has doubts on a band edge that may pin a lower method and its thinness.", "HSE06's edges on r²SCAN+rVV10's line-up": 2.12}]}, {"quantity": "the electron barrier at the top electrode, with the polarisation pointing towards it, in eV", "methods_and_checks": ["Each is a shorted, periodic stack at 0 K, relaxed in r²SCAN+rVV10 in VASP from one domain, with interfaces that the learned potential PET-MAD proposed. The other methods are single points on that structure. The electrodes are strained onto the film, by amounts and in cells that can differ between members. An alloy is one ordered arrangement. A stack with an electrode of pure Fe, Co or Ni has collinear spin, and any other has no spin, even if it's magnetic. A barrier is the distance from the Fermi level to the film's band edge, extrapolated to its outermost cations along the straight line of the electrostatic potential at its middle's atoms, whose slope is the field. In a polar (001) fluorite that line is fitted with a tail from each face, which falls to 31% a plane, so its field is the one that the middle would have without the faces' distortions. These ideal interfaces miss our marks against measured ones, which are rough, oxidised and full of defects. Our 52 barriers with HSE06's edges are a mean of 0.6 eV (28%) off, counting three that we couldn't calculate as wholly wrong, and their changes between electrodes 0.47 eV (94%), with 71% of signs right. In GaN the Fermi level always came out too near the valence band, by up to 1.2 eV. In our own tests, HSE06 in the whole stack differed from its edges alone by a mean of 0.15 eV, and by up to 0.7 (25%). An electrode twice as thick moved two stacks' barriers by up to 0.07 eV (3%), and Quantum ESPRESSO matched VASP's PBEsol barriers to a mean of 0.01 eV (under 1%). Faces of nearly the same energy can have very different barriers, and the search can miss a lower one. Between HfO₂, Hf₀.₅Zr₀.₅O₂ and ZrO₂ on one electrode, beyond the usual shift between those films, 30% of the barriers differed by over 0.25 eV (14% of their mean), and the worst by 2.5 eV, which can reverse the change on switching. So such a difference may come from the face that was found, and not from the film or electrode."], "members": [{"member": "AlN", "note": "Its cell has 8 Å², with an electrode strained by up to 4%. The film is reconstructed at the face that the polarisation points towards, which can move a barrier by several tenths of an eV. It has doubts on spin.", "r²SCAN+rVV10": 2.45, "PBEsol": 2.05, "LDA": 2.15, "RPBE": 2.13, "TASK": 3.2}, {"member": "Al₀.₆₇Sc₀.₃₃N", "note": "Its cell has 28 Å², with an electrode strained by up to 6%. It has doubts on a band edge that may pin a lower method and its thinness.", "r²SCAN+rVV10": 1.79, "PBEsol": 1.5, "LDA": 1.45, "RPBE": 1.62, "TASK": 2.13}], "agreement": {"margin": 0.05, "all methods": {"on_each_member's_sign": {"agree": 2, "disagree": 0}, "on_each_pair's_order": {"agree": 1, "disagree": 0}}, "PBEsol against r²SCAN+rVV10": {"on_each_member's_sign": {"agree": 2, "disagree": 0}, "on_each_pair's_order": {"agree": 1, "disagree": 0}, "mean_difference": -0.345, "mean_absolute_difference_as_percent_of_the_mean_size": 16.3, "mean_absolute_difference_in_changes_between_members_as_percent_of_their_mean_size": 16.7}, "LDA against r²SCAN+rVV10": {"on_each_member's_sign": {"agree": 2, "disagree": 0}, "on_each_pair's_order": {"agree": 1, "disagree": 0}, "mean_difference": -0.32, "mean_absolute_difference_as_percent_of_the_mean_size": 15.1, "mean_absolute_difference_in_changes_between_members_as_percent_of_their_mean_size": 6.1}, "RPBE against r²SCAN+rVV10": {"on_each_member's_sign": {"agree": 2, "disagree": 0}, "on_each_pair's_order": {"agree": 1, "disagree": 0}, "mean_difference": -0.245, "mean_absolute_difference_as_percent_of_the_mean_size": 11.6, "mean_absolute_difference_in_changes_between_members_as_percent_of_their_mean_size": 22.7}, "TASK against r²SCAN+rVV10": {"on_each_member's_sign": {"agree": 2, "disagree": 0}, "on_each_pair's_order": {"agree": 1, "disagree": 0}, "mean_difference": 0.545, "mean_absolute_difference_as_percent_of_the_mean_size": 25.7, "mean_absolute_difference_in_changes_between_members_as_percent_of_their_mean_size": 62.1}}}, {"quantity": "the electron barrier at the top electrode, with the polarisation pointing away from it, with HSE06's band edges, in eV", "methods_and_checks": ["Each is a shorted, periodic stack at 0 K, relaxed in r²SCAN+rVV10 in VASP from one domain, with interfaces that the learned potential PET-MAD proposed. The other methods are single points on that structure. The electrodes are strained onto the film, by amounts and in cells that can differ between members. An alloy is one ordered arrangement. A stack with an electrode of pure Fe, Co or Ni has collinear spin, and any other has no spin, even if it's magnetic. A barrier is the distance from the Fermi level to the film's band edge, extrapolated to its outermost cations along the straight line of the electrostatic potential at its middle's atoms, whose slope is the field. In a polar (001) fluorite that line is fitted with a tail from each face, which falls to 31% a plane, so its field is the one that the middle would have without the faces' distortions. The values with HSE06's edges are r²SCAN+rVV10's, moved by HSE06's shift of the edge in the film's bulk, so for one bulk their changes are r²SCAN+rVV10's own. These ideal interfaces miss our marks against measured ones, which are rough, oxidised and full of defects. Our 52 barriers with HSE06's edges are a mean of 0.6 eV (28%) off, counting three that we couldn't calculate as wholly wrong, and their changes between electrodes 0.47 eV (94%), with 71% of signs right. In GaN the Fermi level always came out too near the valence band, by up to 1.2 eV. In our own tests, HSE06 in the whole stack differed from its edges alone by a mean of 0.15 eV, and by up to 0.7 (25%). An electrode twice as thick moved two stacks' barriers by up to 0.07 eV (3%), and Quantum ESPRESSO matched VASP's PBEsol barriers to a mean of 0.01 eV (under 1%). Faces of nearly the same energy can have very different barriers, and the search can miss a lower one. Between HfO₂, Hf₀.₅Zr₀.₅O₂ and ZrO₂ on one electrode, beyond the usual shift between those films, 30% of the barriers differed by over 0.25 eV (14% of their mean), and the worst by 2.5 eV, which can reverse the change on switching. So such a difference may come from the face that was found, and not from the film or electrode."], "members": [{"member": "AlN", "note": "Its cell has 8 Å², with an electrode strained by up to 4%. The film is reconstructed at the face that the polarisation points towards, which can move a barrier by several tenths of an eV. It has doubts on spin.", "HSE06's edges on r²SCAN+rVV10's line-up": 2.23}, {"member": "Al₀.₆₇Sc₀.₃₃N", "note": "Its cell has 28 Å², with an electrode strained by up to 6%. It has doubts on a band edge that may pin a lower method and its thinness.", "HSE06's edges on r²SCAN+rVV10's line-up": 0.74}]}, {"quantity": "the electron barrier at the top electrode, with the polarisation pointing away from it, in eV", "methods_and_checks": ["Each is a shorted, periodic stack at 0 K, relaxed in r²SCAN+rVV10 in VASP from one domain, with interfaces that the learned potential PET-MAD proposed. The other methods are single points on that structure. The electrodes are strained onto the film, by amounts and in cells that can differ between members. An alloy is one ordered arrangement. A stack with an electrode of pure Fe, Co or Ni has collinear spin, and any other has no spin, even if it's magnetic. A barrier is the distance from the Fermi level to the film's band edge, extrapolated to its outermost cations along the straight line of the electrostatic potential at its middle's atoms, whose slope is the field. In a polar (001) fluorite that line is fitted with a tail from each face, which falls to 31% a plane, so its field is the one that the middle would have without the faces' distortions. These ideal interfaces miss our marks against measured ones, which are rough, oxidised and full of defects. Our 52 barriers with HSE06's edges are a mean of 0.6 eV (28%) off, counting three that we couldn't calculate as wholly wrong, and their changes between electrodes 0.47 eV (94%), with 71% of signs right. In GaN the Fermi level always came out too near the valence band, by up to 1.2 eV. In our own tests, HSE06 in the whole stack differed from its edges alone by a mean of 0.15 eV, and by up to 0.7 (25%). An electrode twice as thick moved two stacks' barriers by up to 0.07 eV (3%), and Quantum ESPRESSO matched VASP's PBEsol barriers to a mean of 0.01 eV (under 1%). Faces of nearly the same energy can have very different barriers, and the search can miss a lower one. Between HfO₂, Hf₀.₅Zr₀.₅O₂ and ZrO₂ on one electrode, beyond the usual shift between those films, 30% of the barriers differed by over 0.25 eV (14% of their mean), and the worst by 2.5 eV, which can reverse the change on switching. So such a difference may come from the face that was found, and not from the film or electrode."], "members": [{"member": "AlN", "note": "Its cell has 8 Å², with an electrode strained by up to 4%. The film is reconstructed at the face that the polarisation points towards, which can move a barrier by several tenths of an eV. It has doubts on spin.", "r²SCAN+rVV10": 2.13, "PBEsol": 1.83, "LDA": 1.95, "RPBE": 1.87, "TASK": 2.75}, {"member": "Al₀.₆₇Sc₀.₃₃N", "note": "Its cell has 28 Å², with an electrode strained by up to 6%. It has doubts on a band edge that may pin a lower method and its thinness.", "r²SCAN+rVV10": 0.4, "PBEsol": 0.23, "LDA": 0.21, "RPBE": 0.31, "TASK": 0.65}], "agreement": {"margin": 0.05, "all methods": {"on_each_member's_sign": {"agree": 2, "disagree": 0}, "on_each_pair's_order": {"agree": 1, "disagree": 0}}, "PBEsol against r²SCAN+rVV10": {"on_each_member's_sign": {"agree": 2, "disagree": 0}, "on_each_pair's_order": {"agree": 1, "disagree": 0}, "mean_difference": -0.235, "mean_absolute_difference_as_percent_of_the_mean_size": 18.6, "mean_absolute_difference_in_changes_between_members_as_percent_of_their_mean_size": 7.5}, "LDA against r²SCAN+rVV10": {"on_each_member's_sign": {"agree": 2, "disagree": 0}, "on_each_pair's_order": {"agree": 1, "disagree": 0}, "mean_difference": -0.185, "mean_absolute_difference_as_percent_of_the_mean_size": 14.6, "mean_absolute_difference_in_changes_between_members_as_percent_of_their_mean_size": 0.6}, "RPBE against r²SCAN+rVV10": {"on_each_member's_sign": {"agree": 2, "disagree": 0}, "on_each_pair's_order": {"agree": 1, "disagree": 0}, "mean_difference": -0.175, "mean_absolute_difference_as_percent_of_the_mean_size": 13.8, "mean_absolute_difference_in_changes_between_members_as_percent_of_their_mean_size": 9.8}, "TASK against r²SCAN+rVV10": {"on_each_member's_sign": {"agree": 2, "disagree": 0}, "on_each_pair's_order": {"agree": 1, "disagree": 0}, "mean_difference": 0.435, "mean_absolute_difference_as_percent_of_the_mean_size": 34.4, "mean_absolute_difference_in_changes_between_members_as_percent_of_their_mean_size": 21.4}}}, {"quantity": "the upward polarisation in the film's middle, as a share of the bulk's at the same strain, after relaxing from the upward state", "methods_and_checks": ["Each is a shorted, periodic stack at 0 K, relaxed in r²SCAN+rVV10 in VASP from one domain, with interfaces that the learned potential PET-MAD proposed. The other methods are single points on that structure. The electrodes are strained onto the film, by amounts and in cells that can differ between members. An alloy is one ordered arrangement. A stack with an electrode of pure Fe, Co or Ni has collinear spin, and any other has no spin, even if it's magnetic. The barriers' changes on switching also miss our mark. Eight are a mean of 0.7 eV (130%) from measured ones, which is worse than guessing no change. SrRuO₃'s screening length on BaTiO₃ is 2.1 and 3.4 times two measured ones. An electrode twice as thick moved two stacks' changes by 0.05 eV (14 and 10%). Faces of nearly the same energy can have very different barriers, and the search can miss a lower one. Between HfO₂, Hf₀.₅Zr₀.₅O₂ and ZrO₂ on one electrode, beyond the usual shift between those films, 30% of the barriers differed by over 0.25 eV (14% of their mean), and the worst by 2.5 eV, which can reverse the change on switching. So such a difference may come from the face that was found, and not from the film or electrode."], "members": [{"member": "AlN", "note": "Its cell has 8 Å², with an electrode strained by up to 4%. The film is reconstructed at the face that the polarisation points towards, which can move a barrier by several tenths of an eV. It has doubts on spin.", "r²SCAN+rVV10": 1.01}, {"member": "Al₀.₆₇Sc₀.₃₃N", "note": "Its cell has 28 Å², with an electrode strained by up to 6%. It has doubts on a band edge that may pin a lower method and its thinness.", "r²SCAN+rVV10": 1.06}]}, {"quantity": "the top electrode's electron barrier with the polarisation pointing away from it, less that with it pointing towards it, in eV", "methods_and_checks": ["Each is a shorted, periodic stack at 0 K, relaxed in r²SCAN+rVV10 in VASP from one domain, with interfaces that the learned potential PET-MAD proposed. The other methods are single points on that structure. The electrodes are strained onto the film, by amounts and in cells that can differ between members. An alloy is one ordered arrangement. A stack with an electrode of pure Fe, Co or Ni has collinear spin, and any other has no spin, even if it's magnetic. A barrier is the distance from the Fermi level to the film's band edge, extrapolated to its outermost cations along the straight line of the electrostatic potential at its middle's atoms, whose slope is the field. In a polar (001) fluorite that line is fitted with a tail from each face, which falls to 31% a plane, so its field is the one that the middle would have without the faces' distortions. A cubic electrode on a perovskite starts from one registry in both polarities, and otherwise each polarity has its own lowest interfaces. A change in their bonding can outweigh the imperfect screening, and reverse the sign. The barriers' changes on switching also miss our mark. Eight are a mean of 0.7 eV (130%) from measured ones, which is worse than guessing no change. SrRuO₃'s screening length on BaTiO₃ is 2.1 and 3.4 times two measured ones. An electrode twice as thick moved two stacks' changes by 0.05 eV (14 and 10%). Faces of nearly the same energy can have very different barriers, and the search can miss a lower one. Between HfO₂, Hf₀.₅Zr₀.₅O₂ and ZrO₂ on one electrode, beyond the usual shift between those films, 30% of the barriers differed by over 0.25 eV (14% of their mean), and the worst by 2.5 eV, which can reverse the change on switching. So such a difference may come from the face that was found, and not from the film or electrode."]}, {"quantity": "the top electrode's effective screening length, in Å", "methods_and_checks": ["Each is a shorted, periodic stack at 0 K, relaxed in r²SCAN+rVV10 in VASP from one domain, with interfaces that the learned potential PET-MAD proposed. The other methods are single points on that structure. The electrodes are strained onto the film, by amounts and in cells that can differ between members. An alloy is one ordered arrangement. A stack with an electrode of pure Fe, Co or Ni has collinear spin, and any other has no spin, even if it's magnetic. A barrier is the distance from the Fermi level to the film's band edge, extrapolated to its outermost cations along the straight line of the electrostatic potential at its middle's atoms, whose slope is the field. In a polar (001) fluorite that line is fitted with a tail from each face, which falls to 31% a plane, so its field is the one that the middle would have without the faces' distortions. The effective screening length is ε₀ times the barrier's change on switching, over the displacement field's. A cubic electrode on a perovskite starts from one registry in both polarities, and otherwise each polarity has its own lowest interfaces. A change in their bonding can outweigh the imperfect screening, and reverse the sign. The barriers' changes on switching also miss our mark. Eight are a mean of 0.7 eV (130%) from measured ones, which is worse than guessing no change. SrRuO₃'s screening length on BaTiO₃ is 2.1 and 3.4 times two measured ones. An electrode twice as thick moved two stacks' changes by 0.05 eV (14 and 10%). Faces of nearly the same energy can have very different barriers, and the search can miss a lower one. Between HfO₂, Hf₀.₅Zr₀.₅O₂ and ZrO₂ on one electrode, beyond the usual shift between those films, 30% of the barriers differed by over 0.25 eV (14% of their mean), and the worst by 2.5 eV, which can reverse the change on switching. So such a difference may come from the face that was found, and not from the film or electrode."]}, {"quantity": "the field along the polarisation, in MV/cm", "methods_and_checks": ["Each is a shorted, periodic stack at 0 K, relaxed in r²SCAN+rVV10 in VASP from one domain, with interfaces that the learned potential PET-MAD proposed. The other methods are single points on that structure. The electrodes are strained onto the film, by amounts and in cells that can differ between members. An alloy is one ordered arrangement. A stack with an electrode of pure Fe, Co or Ni has collinear spin, and any other has no spin, even if it's magnetic. A barrier is the distance from the Fermi level to the film's band edge, extrapolated to its outermost cations along the straight line of the electrostatic potential at its middle's atoms, whose slope is the field. In a polar (001) fluorite that line is fitted with a tail from each face, which falls to 31% a plane, so its field is the one that the middle would have without the faces' distortions. A cubic electrode on a perovskite starts from one registry in both polarities, and otherwise each polarity has its own lowest interfaces. A change in their bonding can outweigh the imperfect screening, and reverse the sign. The barriers' changes on switching also miss our mark. Eight are a mean of 0.7 eV (130%) from measured ones, which is worse than guessing no change. SrRuO₃'s screening length on BaTiO₃ is 2.1 and 3.4 times two measured ones. An electrode twice as thick moved two stacks' changes by 0.05 eV (14 and 10%). Faces of nearly the same energy can have very different barriers, and the search can miss a lower one. Between HfO₂, Hf₀.₅Zr₀.₅O₂ and ZrO₂ on one electrode, beyond the usual shift between those films, 30% of the barriers differed by over 0.25 eV (14% of their mean), and the worst by 2.5 eV, which can reverse the change on switching. So such a difference may come from the face that was found, and not from the film or electrode."]}]}